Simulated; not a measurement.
{"formula": "Y2InSe", "space_group": "Cmcm", "property": "orbital make-up of the electronic states", "method": {"name": "r²SCAN+rVV10, with Löwdin's projections of the states", "program": "our DFT code", "known_error": "In our tests on 61 crystals, our DFT code and VASP agreed within 0.05 eV on a centre and 1 point on a share nine times in ten, but another choice of orbitals often changes a share by 10 to 60% of itself, and typically moves a centre by 0.1 eV, or by 0.3 for an early metal's d and 0.7 for a metal's p."}, "notes": ["Our DFT code projects the states on free atoms' orbitals, made orthogonal by Löwdin's method, and our own script averages over energy, so counts and shares are approximate.", "A shell's centre is the mean energy of the middle 80% of its filled states, over all its element's atoms, and its marks are the means around their 10% and 90% points. Its count includes its share of the bonds, so a formally empty shell has one too.", "Energies are from the Fermi level, and states are counted down to −17 eV. A shell may have gaps between its marks, so its centre is a mean and needn't be a level. Weight in a distant band can pull a mark far out, and the centre too.", "Densities of states are of both spins, and are converged to about 5%, except beside narrow peaks and in dips. Those at the Fermi level are averaged over about 0.1 eV, so beside a steep edge they take in its tail.", "The rest of the states lies in shells that aren't named, such as most elements' outer s, or in no orbital, as between the atoms. Most metals' empty p shells aren't projected on, so their neighbours' counts and shares take in part of that weight.", "The d shell of Y is wide enough to take in part of the neighbours' states, so its weight in the filled states and at the Fermi level can be too high.", "These states are calculated without spin–orbit coupling, which would split In 5p and Se 4p."], "structure": {"cell": {"a": 4.31, "b": 22.81, "c": 4.187}, "sites": [["Y", "4c", 0, 0.0692, 0.25], ["Y", "4c", 0, 0.3177, 0.25], ["In", "4c", 0, 0.4559, 0.25], ["Se", "4c", 0, 0.193, 0.25]], "relaxed_in": "r²SCAN+rVV10", "starting_structure": "a calculated one from the Alexandria database"}, "values": {"filled_shells": {"Y 4d": {"electrons_per_atom": 2.1, "centre_eV": -2.5, "lower_mark_eV": null, "upper_mark_eV": -0.3}, "In 5s": {"electrons_per_atom": 1.1, "centre_eV": -5.78, "lower_mark_eV": -7.7, "upper_mark_eV": -3.2}, "In 5p": {"electrons_per_atom": 2.4, "centre_eV": -1.96, "lower_mark_eV": -5.5, "upper_mark_eV": -0.5}, "Se 4p": {"electrons_per_atom": 4.6, "centre_eV": -4.83, "lower_mark_eV": -5.9, "upper_mark_eV": -3.9}}, "states_at_the_fermi_level_per_eV_per_atom": 0.44, "mean_states_per_eV_per_atom_in_ranges_from_the_fermi_level": {"−1.5 to 0 eV": 0.53, "−0.3 to 0 eV": 0.46, "0 to 0.3 eV": 0.38, "0 to 1.5 eV": 0.56}, "shares_at_the_fermi_level_percent": {"Y 4d": 72, "In 5p": 20, "Se 4p": 3, "In 5s": 1, "the rest": 5}, "states_at_the_fermi_level_per_eV_per_atom_of_its_element": {"Y 4d": 0.64, "In 5s": 0.015, "In 5p": 0.35, "Se 4p": 0.048}}, "ground_state": {"method": "r²SCAN+rVV10", "program": "our DFT code", "energy_above_hull_meV_per_atom": 0, "magnetic_order": "none"}, "notes_on_the_results": {"notes": ["Part of Y 4d lies far down, among the s bands, which pull its lower mark down to −7.8 eV, so that isn't given as a value.", "Within 1.5 eV of the Fermi level the density of states, per eV and atom and averaged over about 0.1 eV, is highest (0.80) at the lower end of that range. Within 1.5 eV of the Fermi level it is lowest (0.35) at +0.15 eV."]}, "run_times": {"this_property": ["Our DFT code, r²SCAN+rVV10 single point with density of states (8 atoms, 9×9×9 k-mesh, 16×16×16 k-mesh for the density of states): 50 s on 16 vCPUs (AMD EPYC)."]}}